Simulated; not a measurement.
{"formula": "NbVS4", "space_group": "Pm", "property": "band gap and magnetic moments under pressure", "method": {"name": "r²SCAN+rVV10, from cells of slightly less and more volume with the shape and atoms relaxed, at 0 K", "program": "dft", "known_error": "In our tests of r²SCAN on nine mostly stiff crystals without moments, the gap's dE/d ln V was on average 1.0 eV from the measured one and its dE/dP 7 meV per GPa, though a soft crystal's error per GPa can be many times that, and those tests say nothing of a magnet's slopes."}, "notes": ["Its molecules, chains or layers are only weakly bound to one another, so the modulus, and any slope per GPa, is rough.", "The remaining notes are on the crystal's structure and ground state.", "Without a U, the gap in r²SCAN+rVV10 of a compound with moments on an open d shell can be several times too narrow.", "r²SCAN+rVV10 can choose the wrong magnetic order, or give one to a crystal that really has none."], "caution": "Some of these results are doubtful; see the notes after them.", "values": {"gap_slope_with_pressure_meV_per_GPa": null, "gap_slope_with_log_volume_eV": null, "least_direct_gap_slope_with_log_volume_eV": 3.98, "log_moment_slope_with_log_volume": 0.57, "hydrostatic_bulk_modulus_GPa": 36.3}, "structure": {"cell": {"a": 5.652, "b": 3.274, "c": 6.374, "beta": 107.37}, "sites": [["Nb", "1a", 0, 0, 0], ["V", "1b", 0.4978, 0.5, 0.0003], ["S", "1a", 0.2561, 0, 0.753], ["S", "1a", 0.4228, 0, 0.2478], ["S", "1b", 0.7371, 0.5, 0.748], ["S", "1b", 0.9079, 0.5, 0.2538]], "relaxed_in": "r²SCAN+rVV10", "starting_structure": "a calculated one from the Open Quantum Materials Database"}, "ground_state": {"method": "r²SCAN+rVV10", "program": "dft", "energy_above_hull_meV_per_atom": 39, "band_gap_eV": 0.43, "magnetic_order": "antiferromagnetic"}, "notes_on_the_results": {"notes": ["With 2% less and more volume (steps of 0.02 in ln V), and the shape and atoms relaxed, in the same magnetic order, the pressure changes by +0.81 and −0.64 GPa, which is a bulk modulus of 36.3 GPa. Each 1% of volume changes a by 0.11%, b by 0.12% and c by 0.71%, and the angles too.", "The r²SCAN+rVV10 gap changes by −98 meV when squeezed and by +64 meV when stretched. Those make no single slope. The squeezed side alone gives a dE/d ln V of 4.89 eV and the stretched side 3.18, and neither counts as a result.", "The least direct gap changes by −90 meV when squeezed and by +69 meV when stretched, so its dE/d ln V is 3.98 eV and its dE/dP is −109.8 meV per GPa.", "The integral of the spin density's size, which is 0.34 μB per atom, changes by −1.20% when squeezed and by +1.07% when stretched, so d ln m/d ln V is 0.57.", "The remaining notes are on the crystal's structure and ground state.", "The crystal's relaxation began in space group Amm2 with 6 atoms in the primitive cell, and didn't keep that symmetry."]}, "run_times": {"this_property": ["r²SCAN+rVV10 relaxation in a fixed cell, 7 runs (12 atoms, 180 k-points, spin-polarised): from 18 s (1 step) to 36 s (5 steps) on 16 vCPUs, summing to 3.3 min.", "r²SCAN+rVV10 single point with band energies, 3 runs (12 atoms, 180 k-points, bands at 53 k-points, spin-polarised): 9 to 15 s each on 16 vCPUs (AMD EPYC), summing to 36 s.", "Together these used 62 vCPU-minutes."]}}